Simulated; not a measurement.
{"formula": "ScGaTeO6", "space_group": "P-31c", "property": "dielectric response", "method": {"name": "r²SCAN perturbation theory, at 0 K", "program": "dft", "known_error": "In our tests against measurements, in r²SCAN, electronic permittivities under 5, in transition metals' compounds, were typically 10% off (4 crystals), and static ones under 20 were 4% off (85, mostly measured at room temperature)."}, "notes": ["The indices and the reflectance, at normal incidence, hold well below the gap and above the vibrations, and the polarisability is by Clausius and Mossotti's relation. A single permittivity is a mean over directions, and the single index and the reflectance follow from the mean electronic permittivity. The principal indices are listed lowest first, and the birefringence is their spread.", "Tensors have x along a and y in the plane of a and b, and a Born tensor is that of the atom at its site's listed position, with a row for each direction of the field.", "The listed frequencies are harmonic, at Γ and transverse, with each degenerate set given once. Stability away from Γ wasn't calculated.", "The values leave out spin–orbit coupling.", "The remaining notes are on the crystal's structure and ground state.", "The gap in r²SCAN is typically 20 to 30% too narrow, by our tests."], "values": {"static_permittivity": 14.4, "electronic_permittivity": 4.0, "ionic_permittivity": 10.4, "refractive_index": 2.0, "principal_refractive_indices": [1.954, 2.023, 2.023], "birefringence": 0.069, "reflectance_below_the_gap": 0.111, "electronic_polarisability_Å3_per_formula_unit": 12.0, "static_permittivity_tensor": [[14.5, 0, 0], [0, 14.5, 0], [0, 0, 14.0]], "electronic_permittivity_tensor": [[4.09, 0, 0], [0, 4.09, 0], [0, 0, 3.82]], "born_charges_e": [{"site": "Sc", "mean": 4.32, "tensor": [[4.13, -0.39, 0], [0.39, 4.13, 0], [0, 0, 4.71]]}, {"site": "Ga", "mean": 3.23, "tensor": [[3.59, 0, 0], [0, 3.59, 0], [0, 0, 2.51]]}, {"site": "Te", "mean": 5.25, "tensor": [[5.53, 0, 0], [0, 5.53, 0], [0, 0, 4.69]]}, {"site": "O", "mean": -2.13, "tensor": [[-2.05, -0.06, 0.26], [-0.05, -2.37, -0.74], [0.31, -0.85, -1.98]]}], "infrared_active_frequencies_cm-1": [153, 205, 236, 240, 245, 307, 338, 354, 410, 460, 508, 589, 620, 674], "permittivity_that_each_adds": [0.03, 0.11, 1.96, 0.0, 2.41, 2.0, 0.45, 0.06, 1.06, 0.68, 1.09, 0.04, 0.28, 0.19], "other_optical_frequencies_cm-1": [116, 139, 161, 282, 324, 327, 359, 372, 383, 425, 430, 522, 529, 592, 598, 606, 675, 730, 731, 756], "highest_polar_longitudinal_frequency_cm-1": 761}, "structure": {"cell": {"a": 5.038, "c": 9.15}, "sites": [["Sc", "2b", 0, 0, 0], ["Ga", "2c", "1/3", "2/3", 0.25], ["Te", "2d", "2/3", "1/3", 0.25], ["O", "12i", 0.0082, 0.3543, 0.6342]], "relaxed_in": "r²SCAN", "starting_structure": "a calculated one from the Alexandria database"}, "ground_state": {"method": "r²SCAN", "program": "dft", "energy_above_hull_meV_per_atom": 23, "magnetic_order": "none"}, "notes_on_the_results": {"notes": ["Of the 10.4 that the ions add to the mean permittivity, 2.41 comes from the vibration at 245 cm⁻¹ (kinetic energy 86% Sc), 2.00 from that at 307 cm⁻¹ (53% O and 44% Ga) and 1.96 from that at 236 cm⁻¹ (59% Sc and 40% O). The lowest vibration that adds 0.1 or more is at 205 cm⁻¹ (84% Sc), and adds 0.11. The polar vibrations' mean frequency, weighted by what each adds and taken over inverse squares, is 295 cm⁻¹.", "The lowest optical vibration's kinetic energy is 45% Te, 28% Ga and 27% O, and the highest one's 83% O and 14% Te.", "The structure's symmetry forbids piezoelectricity."]}, "run_times": {"this_property": ["r²SCAN DFPT Γ-point phonons, permittivity and Born charges with their ground state (18 atoms, 48 k-points, further k-points of its own for the field's response): 25 s on 16 vCPUs (AMD EPYC)."]}}